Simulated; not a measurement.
{"layers_of": "Me-amd", "formula": "C4H9N2", "series": "Only the coverage changes.", "abbreviations": {"Me-amd": "N,N'-dimethylacetamidinate, C4H9N2"}, "face": "CoSi₂(111)", "about": "Part of a network of reactions for the thermal atomic layer deposition of CoSi2 on itself. The slab was cut from the crystal at rev-vdW-DF2's lattice (a = 5.349 Å), and is 10.7 Å thick, with its lowest 50% of atoms held and Si outermost. In rev-vdW-DF2 it had the lowest surface energy of 18 endings of 9 low-index faces that aren't polar, each in its smallest cell, at chemical potentials midway between those of the film's equilibria with its two neighbouring solids. In rev-vdW-DF2's tests of this slab with Cl, CO and an adatom, a finer k-mesh than the energies' moved an energy of adsorption by up to 0.02 eV (1.6%), a wider cell (where the site was the same) by 0.01 eV (1.2%), and more held layers by 0.09 eV (7.5%), where the percentages are of those energies' mean size.", "method": "Plane-wave PAW DFT in our DFT code. rev-vdW-DF2 made the structures and vibrations, from starts that learned potentials proposed, and r²SCAN+rVV10, optB88-vdW and RPBE are single points on those structures. optB88-vdW is close kin to rev-vdW-DF2, so their agreement shows little. RPBE has no dispersion, so it binds large fragments too weakly, to the slab and to each other. A star marks what is adsorbed. Energies are electronic, with no zero-point energy unless they say so. PET-MAD ran with D3 dispersion. The slab is Co36Si72, with its lowest 54 atoms held, in a cell of 1.12 nm² by 30 Å, with a dipole correction. Its k-mesh is 2×2 shifted for structures and 3×3 shifted for energies, which are extrapolated from a Gaussian smearing of 0.2 eV. Each energy had a search for lower electronic states. rev-vdW-DF2's also tested for a magnet, and the other methods have spin only where it found one. Each layer is the lowest that was found with every copy whole and touching the slab, and with no atom of the slab over about 1.8 Å from its site. It has to repeat with the cell, so an order that doesn't fit is missed. Copies may not come within bonding distance, of about 1.25 single bonds, except by metal, Si or B atoms, or as bare P. Nothing here tests a layer against breaking up, or against a compound of the film. The cell holds only a few copies, and some counts can't pack evenly in it. So where the binding jumps, and by how much, depends on the cell as well as on the ligand. ", "known_errors": ["Against 9 binding energies of H, O and small molecules on Ru, Rh and Ir, derived from measurements, the mean absolute error was 0.33 eV (29% of the mean size) in rev-vdW-DF2, 0.49 (43%) in r²SCAN+rVV10, 0.33 (29%) in optB88-vdW and 0.29 (25%) in RPBE. In rev-vdW-DF2, all of them were too strong. RPBE's error is mostly that of NH₃ and two alkanes, which it binds too weakly or not at all. In rev-vdW-DF2, 7 differences between them of over 0.2 eV (0.61 on average) were 25% off, and 100% had the right sign. So rev-vdW-DF2 missed our pass mark (0.2 eV and 25%, with differences under 50% off and 85% right in sign). Trends between faces are barely tested. No measured case had a halogen, a precursor or a large ligand, or was on Mo or a compound.", "Against the 7 densest layers seen in vacuum on Ru and Rh, the mean absolute error was 0.10 of a layer (17% of the mean size) in rev-vdW-DF2, 0.14 (23%) in r²SCAN+rVV10, 0.10 (17%) in optB88-vdW and 0.08 (14%) in RPBE. Ours end where one more molecule binds by under 30 kT, partly at assumed temperatures, and Cl's and Br's were 56% and 31% too dense in rev-vdW-DF2, though slow sticking may limit the measured ones. Against 2 measured falls of binding with coverage on Ru, the mean absolute error was 0.18 eV (41% of the mean size) in rev-vdW-DF2, 0.15 (34%) in r²SCAN+rVV10, 0.18 (40%) in optB88-vdW and 0.07 (16%) in RPBE. So rev-vdW-DF2 met our pass mark (20% in the layers, and 0.2 eV and 50% in the falls). No measured case was of a large ligand, or on Mo or a compound.", "For 42 random fragments and faces, a search twice as long from another seed differed by 0.010 eV a copy on average over 216 counts (4% of their mean change with coverage), and 0.24 at worst, where no atom of the slab had moved by over 0.8 Å. Where one had, it was 0.037 eV a copy on average over 69 counts (11% of their mean change with coverage), and 0.23 at worst.", "In 54 random cases with no spin in the narrower cells, VASP's r²SCAN+rVV10 gave the changes in a copy's mean energy with coverage within 0.011 eV of this program's on average (2.4% of their mean size), and 0.05 eV at worst."], "search": "At each count the learned potential PET-MAD began 48 to 96 relaxations, of ordered and random arrangements and of changes to the lowest. Another learned potential also ranked the lowest, with short anneals. DFT relaxed up to 4 of each count, and a lower one may exist.", "reaction": "4 CH4(g) + 2 NH3(g) → Me-amd* + 6.5 H2(g)", "how_to_read": "A further copy's energy is the mean for those added since the row before. Structures have z from the clean slab's highest atom, and leave out H. Distances between copies leave out H.", "clean_face_in_rev-vdW-DF2": {"sides_Å": [[11.35, 0.0], [-5.67, 9.83]], "repeats_of_its_smallest_cell": 9, "work_function_eV": 5.15, "highest_atoms_Å": "Si 0.03 2.17 -1.44; Si -1.86 5.44 -1.44; Si -3.75 8.72 -1.44; Si 3.81 2.17 -1.44; Si 1.92 5.44 -1.44; Si 0.03 8.72 -1.44; Si 7.59 2.17 -1.44; Si 5.70 5.44 -1.44; Si 3.81 8.72 -1.44; Co 1.92 1.08 -0.68; Co 0.03 4.35 -0.68; Co -1.86 7.63 -0.68; Co 5.70 1.08 -0.68; Co 3.81 4.35 -0.68; Co 1.92 7.63 -0.68; Co 9.48 1.08 -0.68; Co 7.59 4.35 -0.68; Co 5.70 7.63 -0.68; Si 11.37 -0.01 0.00; Si 9.48 3.26 0.00; Si 7.59 6.54 0.00; Si 3.80 -0.01 0.00; Si 1.91 3.26 0.00; Si 0.02 6.54 0.00; Si 7.59 -0.01 0.00; Si 5.70 3.26 0.00; Si 3.80 6.54 0.00"}, "layers": [{"copies": 1, "per_nm²": 0.9, "each_further_copy_eV": {"rev-vdW-DF2": 3.01, "r²SCAN+rVV10": 3.33, "optB88-vdW": 2.93, "RPBE": 5.01, "range": "2.08 eV, 58% of their mean size (0.40 eV without RPBE)", "signs": "agree"}, "in_rev-vdW-DF2": {"copies_by_their_bonds": {"N to 1 Co; N to 1 Si": 1}, "bonds_to_the_slab_Å": {"N–Co": "2.02", "N–Si": "1.81"}, "mean_bader_charge_e": -0.65, "work_function_eV": 3.79, "largest_move_of_a_slab_atom_Å": 0.34, "structure_Å": "C 7.57 3.01 2.41; N 7.58 4.28 1.68; C 7.57 5.38 2.43; C 7.57 5.29 3.93; N 7.58 6.58 1.82; C 7.58 7.83 2.58"}}, {"copies": 2, "per_nm²": 1.8, "each_further_copy_eV": {"rev-vdW-DF2": 3.29, "r²SCAN+rVV10": 3.68, "optB88-vdW": 3.16, "RPBE": 5.47, "range": "2.31 eV, 59% of their mean size (0.52 eV without RPBE)", "signs": "agree"}, "mean_of_all_copies_eV": {"rev-vdW-DF2": 3.15, "r²SCAN+rVV10": 3.5, "optB88-vdW": 3.04, "RPBE": 5.24}, "in_rev-vdW-DF2": {"copies_by_their_bonds": {"N to 1 Co; N to 1 Si": 2}, "bonds_to_the_slab_Å": {"N–Co": "2.03", "N–Si": "1.82"}, "to_the_nearest_other_copy_Å": "3.76", "mean_bader_charge_e": -0.7, "work_function_eV": 2.98, "largest_move_of_a_slab_atom_Å": 0.34, "structure_Å": "C 5.72 11.13 2.55; N 5.65 9.87 1.81; C 5.68 8.67 2.42; C 5.76 8.60 3.92; N 5.67 7.57 1.68; C 5.73 6.30 2.42; C 1.82 11.14 2.55; N 1.88 9.88 1.81; C 1.81 8.69 2.42; C 1.66 8.62 3.92; N 1.86 7.58 1.69; C 1.80 6.31 2.43"}}, {"copies": 3, "per_nm²": 2.7, "each_further_copy_eV": {"rev-vdW-DF2": 3.57, "r²SCAN+rVV10": 3.97, "optB88-vdW": 3.43, "RPBE": 6.14, "range": "2.71 eV, 63% of their mean size (0.54 eV without RPBE)", "signs": "agree"}, "mean_of_all_copies_eV": {"rev-vdW-DF2": 3.29, "r²SCAN+rVV10": 3.66, "optB88-vdW": 3.17, "RPBE": 5.54}, "in_rev-vdW-DF2": {"copies_by_their_bonds": {"N to 1 Co; N to 1 Si": 2, "N to 1 Co and 1 Si; N to 1 Si": 1}, "bonds_to_the_slab_Å": {"N–Co": "2.03 to 2.08", "N–Si": "1.83 to 1.95"}, "to_the_nearest_other_copy_Å": "3.21 to 3.55", "mean_bader_charge_e": -0.8, "work_function_eV": 2.32, "largest_move_of_a_slab_atom_Å": 0.34, "structure_Å": "C 3.17 2.89 2.57; N 2.04 3.43 1.83; C 1.02 4.08 2.43; C 1.04 4.29 3.92; N 0.00 4.49 1.69; C -1.15 5.01 2.41; C 5.67 6.19 2.37; N 5.61 7.47 1.67; C 5.51 8.55 2.44; C 5.38 8.42 3.94; N 5.52 9.77 1.86; C 5.37 10.98 2.64; C 1.35 11.50 2.22; N 0.73 10.49 1.33; C -0.09 9.65 2.10; C 0.46 8.97 3.32; N -1.34 9.47 1.73; C -2.28 8.77 2.61"}}, {"copies": 4, "per_nm²": 3.6, "each_further_copy_eV": {"rev-vdW-DF2": 4.59, "r²SCAN+rVV10": 5.09, "optB88-vdW": 4.33, "RPBE": 7.72, "range": "3.39 eV, 62% of their mean size (0.76 eV without RPBE)", "signs": "agree"}, "mean_of_all_copies_eV": {"rev-vdW-DF2": 3.61, "r²SCAN+rVV10": 4.02, "optB88-vdW": 3.46, "RPBE": 6.08}, "in_rev-vdW-DF2": {"copies_by_their_bonds": {"N to 1 Co; N to 1 Si": 3, "N to 1 Si (×2)": 1}, "bonds_to_the_slab_Å": {"N–Co": "2.04 to 2.06", "N–Si": "1.84 to 1.94"}, "to_the_nearest_other_copy_Å": "2.84 to 3.12", "mean_bader_charge_e": -0.8, "work_function_eV": 2.02, "largest_move_of_a_slab_atom_Å": 0.49, "structure_Å": "C 6.89 2.66 2.48; N 5.72 3.19 1.80; C 4.82 3.91 2.49; C 4.97 3.93 3.99; N 3.87 4.56 1.82; C 3.01 5.47 2.57; C 4.75 11.01 2.72; N 5.27 9.90 1.94; C 5.54 8.72 2.53; C 5.58 8.61 4.04; N 5.80 7.68 1.76; C 6.29 6.50 2.46; C -2.58 9.04 2.45; N -1.41 9.55 1.73; C -0.22 9.42 2.35; C -0.25 9.14 3.84; N 0.99 9.46 1.75; C 2.11 8.97 2.55; C 2.25 2.28 2.80; N 1.42 3.13 1.98; C 0.43 3.88 2.50; C 0.24 3.99 3.99; N -0.37 4.54 1.67; C -1.40 5.35 2.30"}}, {"copies": 5, "per_nm²": 4.5, "mean_of_all_copies_eV": {"rev-vdW-DF2": 4.24, "r²SCAN+rVV10": 4.58, "optB88-vdW": 4.12, "RPBE": 6.9}, "in_rev-vdW-DF2": {"copies_by_their_bonds": {"N to 1 Si (×2)": 4, "N to 1 Si": 1}, "bonds_to_the_slab_Å": {"N–Si": "1.87 to 2.02"}, "to_the_nearest_other_copy_Å": "2.76 to 2.95", "mean_bader_charge_e": -0.91, "work_function_eV": 1.98, "largest_move_of_a_slab_atom_Å": 1.03, "structure_Å": "C 0.64 3.68 2.42; N 1.85 3.64 1.61; C 3.04 3.63 2.24; C 3.08 3.70 3.75; N 4.24 3.54 1.63; C 5.40 3.41 2.50; C 1.63 10.55 2.60; N 0.98 9.59 1.72; C 0.30 8.60 2.32; C 0.20 8.73 3.83; N -0.35 7.60 1.71; C -0.95 6.58 2.55; C 9.01 3.28 2.79; N 8.40 4.21 1.85; C 7.84 5.31 2.40; C 7.73 5.33 3.91; N 7.44 6.39 1.70; C 7.32 7.63 2.44; C 3.67 0.56 2.44; N 2.48 0.63 1.62; C 1.30 0.61 2.27; C 1.34 0.65 3.79; N 0.10 0.46 1.69; C -1.00 0.08 2.56; C 4.70 6.55 2.02; N 3.26 6.75 2.04; C 2.81 6.75 3.34; C 3.72 7.26 4.47; N 1.65 6.28 3.72; C 1.33 6.18 5.12"}}, {"copies": 6, "per_nm²": 5.4, "mean_of_all_copies_eV": {"rev-vdW-DF2": 4.81, "r²SCAN+rVV10": 5.24, "optB88-vdW": 4.65, "RPBE": 7.53}, "in_rev-vdW-DF2": {"copies_by_their_bonds": {"N to 1 Si (×2)": 3, "N to 1 Si": 3}, "bonds_to_the_slab_Å": {"N–Si": "1.83 to 1.94"}, "to_the_nearest_other_copy_Å": "2.72", "mean_bader_charge_e": -0.85, "work_function_eV": 2.76, "largest_move_of_a_slab_atom_Å": 0.98, "structure_Å": "C -1.37 10.80 2.68; N -0.33 10.48 1.72; C 0.92 10.41 2.22; C 1.14 10.68 3.69; N 2.00 10.13 1.49; C 3.31 10.03 2.13; C 2.41 4.25 2.68; N 3.46 3.93 1.72; C 4.71 3.86 2.22; C 4.93 4.12 3.69; N 5.79 3.57 1.49; C 7.10 3.48 2.13; C 0.52 7.52 2.68; N 1.57 7.20 1.72; C 2.82 7.14 2.22; C 3.04 7.40 3.69; N 3.89 6.85 1.49; C 5.21 6.76 2.13; C -5.68 8.59 5.29; N -5.79 8.99 3.91; C -5.05 9.95 3.46; C -4.11 10.64 4.45; N -5.10 10.43 2.15; C -4.67 11.81 2.15; C -1.90 2.04 5.29; N -2.01 2.44 3.91; C -1.27 3.40 3.46; C -0.32 4.09 4.45; N -1.32 3.88 2.15; C -0.89 5.26 2.15; C -3.79 5.32 5.29; N -3.90 5.72 3.91; C -3.16 6.68 3.46; C -2.22 7.37 4.45; N -3.21 7.16 2.15; C -2.78 8.54 2.15"}}], "denser_layers": "The search stopped once further copies bound over 3.5 eV more weakly than a lone one on PET-MAD. Beyond 4 in the cell further copies bind over 3.5 eV more weakly than a lone one in rev-vdW-DF2, so those rows are forced packings. A real layer may saturate well before that, or take up more by rebuilding the face further.", "whether_the_methods_agree_on_further_copies": {"margin_eV": 0.05, "on_each_member's_sign": {"agree": 4, "disagree": 0}, "on_each_pair's_order": {"agree": 6, "disagree": 0}}, "doubts": ["Some of these results are doubtful; see the notes after them."], "notes_on_the_results": {"doubts": ["With 5, 6 in the cell, atoms of the slab move by up to 1.0 Å, which the listed structures don't show. So those energies include a lifting of atoms or a rebuilding of the face, which wasn't searched for itself. They can lie several eV a cell above the lowest, so no further copy's energy is listed between such a row and the next.", "With 5, 6 in the cell, the slab's top atoms have slid sideways together, by up to 0.8 Å. Whether a thicker slab would do so wasn't tested."]}, "run_times": ["a search for a fragment's layers with the learned potential PET-MAD (198 atoms): 4,189 s on 16 vCPUs (Intel Xeon).", "anneals by molecular dynamics, and relaxations with a learned potential, and not DFT, 6 runs (123 to 198 atoms): 38 to 128 s each on one shared H100.", "relaxations with a learned potential, and not DFT, 6 runs (123 to 198 atoms): 2 to 3 s each on one shared H100.", "rev-vdW-DF2 relaxation of a slab in our DFT code, 25 runs (108 to 198 atoms): 32 to 378 s each on 16 vCPUs (AMD EPYC).", "rev-vdW-DF2 single point on a slab in our DFT code, with a search for lower electronic states, 8 runs (108 to 198 atoms): 27 to 1,321 s each on 16 vCPUs (AMD EPYC, Intel Xeon).", "r²SCAN+rVV10 single point on a slab in our DFT code, with a search for lower electronic states, 7 runs (108 to 198 atoms): 159 to 789 s each on 16 vCPUs (AMD EPYC, Intel Xeon).", "optB88-vdW single point on a slab in our DFT code, with a search for lower electronic states, 7 runs (108 to 198 atoms): 43 to 155 s each on 16 vCPUs (AMD EPYC, Intel Xeon).", "RPBE single point on a slab in our DFT code, with a search for lower electronic states, 7 runs (108 to 198 atoms): 38 to 110 s each on 16 vCPUs (AMD EPYC, Intel Xeon)."]}